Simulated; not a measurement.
{"series": "Capture at the (0/-1) level of Cu_Ga in zinc-blende GaAs, alone and with a neighbouring defect", "what_changes": "the neighbour", "about": "These values are gathered from the members' own records, and the series may have further members that aren't given here. A pair of members is compared in the methods that have both. The methods disagree on it if two put it in opposite orders, each by more than any stated margin, and it's otherwise too close to tell if one is within that margin. Signs are counted likewise. A percentage is null where the mean size is within the margin. Agreement between methods doesn't show that they're right.", "quantities": [{"quantity": "the level above the valence band, in eV", "methods_and_checks": ["DFT, in supercells of 120 to 224 sites, with the screened hybrid HSE06, r²SCAN with 1/ε∞ of exact exchange (DD-r²SCAN), the middle-range hybrid HISS and plain r²SCAN. Each has its own band edges and its own curves, along the line between the two charges' minima. A small v is a vacancy. HSE06's levels passed their lab check, missing 55 measured ones, mostly in Si, Ge and GaN, by 0.13 eV on average (10% of the gap), while HISS's and r²SCAN's failed it. HSE06's differences within a host missed by 0.14 eV, nearly their own mean size, its only three in oxides were about 0.4 eV too shallow, and no gate oxide or silicon nitride was checked."], "members": [{"member": "Cu_Ga", "HSE06": 0.2, "DD-r²SCAN": 0.27, "r²SCAN": 0.18}, {"member": "Cu_Ga–v_As", "note": "0 is never the stable charge. Its own record has further notes.", "HISS": 0.3}, {"member": "Cu_Ga–H_i", "HISS": 0.23}, {"member": "Cu_Ga–Li_i", "note": "Its own record has further notes.", "HSE06": 0.18, "HISS": 0.2}, {"member": "Be_Ga–Cu_Ga", "note": "Its own record has further notes.", "DD-r²SCAN": 0.18}, {"member": "B_Ga–Cu_Ga", "note": "Its own record has further notes.", "DD-r²SCAN": 0.2}, {"member": "C_As–Cu_Ga", "note": "Its own record has further notes. It's outside the gap in r²SCAN.", "r²SCAN": -0.02}, {"member": "Cu_Ga–N_As", "note": "Its own record has further notes.", "HSE06": 0.18, "HISS": 0.23}, {"member": "Cu_Ga–O_As", "DD-r²SCAN": 0.29, "HISS": 0.27, "r²SCAN": 0.18}, {"member": "Cu_Ga–Si_Ga", "HSE06": 0.3, "DD-r²SCAN": 0.37, "HISS": 0.36}, {"member": "Cu_Ga–S_As", "HSE06": 0.26, "DD-r²SCAN": 0.32, "HISS": 0.32, "r²SCAN": 0.2}, {"member": "Cu_Ga–Zn_Ga", "note": "Its own record has further notes."}, {"member": "Cu_Ga–Ga_As", "note": "Its own record has further notes.", "HSE06": 0.45, "HISS": 0.59}, {"member": "As_Ga–Cu_Ga", "HSE06": 1.03, "DD-r²SCAN": 0.96, "HISS": 1.23, "r²SCAN": 0.75}, {"member": "Cu_Ga–Se_As", "HSE06": 0.27, "DD-r²SCAN": 0.33, "HISS": 0.32}, {"member": "Cu_Ga–Sn_Ga", "HSE06": 0.29, "DD-r²SCAN": 0.36, "HISS": 0.35}, {"member": "Cu_Ga–Te_As", "DD-r²SCAN": 0.32}]}, {"quantity": "the mean of the two charges' relaxation energies, in eV", "methods_and_checks": ["DFT, in supercells of 120 to 224 sites, with the screened hybrid HSE06, r²SCAN with 1/ε∞ of exact exchange (DD-r²SCAN), the middle-range hybrid HISS and plain r²SCAN. Each has its own band edges and its own curves, along the line between the two charges' minima. A small v is a vacancy. These missed their lab check: 20 in HSE06, mostly in GaN, were too large by 0.17 eV on average (53% of their mean), as an offset and not a factor, though changes within a host were good to 28%."], "members": [{"member": "Cu_Ga"}, {"member": "Cu_Ga–v_As", "note": "0 is never the stable charge. Its own record has further notes."}, {"member": "Cu_Ga–H_i", "note": "HSE06's and HISS's rest on an extended curve."}, {"member": "Cu_Ga–Li_i", "note": "Its own record has further notes. HISS's rests on an extended curve."}, {"member": "Be_Ga–Cu_Ga", "note": "Its own record has further notes."}, {"member": "B_Ga–Cu_Ga", "note": "Its own record has further notes."}, {"member": "C_As–Cu_Ga", "note": "Its own record has further notes. HSE06's, DD-r²SCAN's and r²SCAN's rest on an extended curve."}, {"member": "Cu_Ga–N_As", "note": "Its own record has further notes."}, {"member": "Cu_Ga–O_As"}, {"member": "Cu_Ga–Si_Ga"}, {"member": "Cu_Ga–S_As"}, {"member": "Cu_Ga–Zn_Ga", "note": "Its own record has further notes. HISS's rests on an extended curve."}, {"member": "Cu_Ga–Ga_As", "note": "Its own record has further notes."}, {"member": "As_Ga–Cu_Ga"}, {"member": "Cu_Ga–Se_As"}, {"member": "Cu_Ga–Sn_Ga"}, {"member": "Cu_Ga–Te_As"}]}, {"quantity": "the classical barrier to capturing an electron, in eV, where the level is in the gap and the curves give one under 2.5", "methods_and_checks": ["DFT, in supercells of 120 to 224 sites, with the screened hybrid HSE06, r²SCAN with 1/ε∞ of exact exchange (DD-r²SCAN), the middle-range hybrid HISS and plain r²SCAN. Each has its own band edges and its own curves, along the line between the two charges' minima. A small v is a vacancy. These missed their lab check: half of 16 in HSE06 were 0.12 to 2.3 eV where the measured activation energy is under 0.09, so a high one doesn't show that the real capture is slow."], "members": [{"member": "Cu_Ga", "note": "HSE06's is over 2.5. r²SCAN's rests on an extended curve."}, {"member": "Cu_Ga–v_As", "note": "0 is never the stable charge. Its own record has further notes."}, {"member": "Cu_Ga–H_i"}, {"member": "Cu_Ga–Li_i", "note": "Its own record has further notes. HSE06's is over 2.5. r²SCAN's rests on an extended curve."}, {"member": "Be_Ga–Cu_Ga", "note": "Its own record has further notes. HSE06's is over 2.5."}, {"member": "B_Ga–Cu_Ga", "note": "Its own record has further notes. HSE06's is over 2.5."}, {"member": "C_As–Cu_Ga", "note": "Its own record has further notes. HSE06's is over 2.5."}, {"member": "Cu_Ga–N_As", "note": "Its own record has further notes. HSE06's is over 2.5."}, {"member": "Cu_Ga–O_As"}, {"member": "Cu_Ga–Si_Ga"}, {"member": "Cu_Ga–S_As"}, {"member": "Cu_Ga–Zn_Ga", "note": "Its own record has further notes. HSE06's is over 2.5."}, {"member": "Cu_Ga–Ga_As", "note": "Its own record has further notes. HSE06's and HISS's rest on an extended curve.", "HSE06": 0.02}, {"member": "As_Ga–Cu_Ga", "r²SCAN": 0.01}, {"member": "Cu_Ga–Se_As"}, {"member": "Cu_Ga–Sn_Ga"}, {"member": "Cu_Ga–Te_As"}]}, {"quantity": "the classical barrier to capturing a hole, in eV, where the level is in the gap and the curves give one under 2.5", "methods_and_checks": ["DFT, in supercells of 120 to 224 sites, with the screened hybrid HSE06, r²SCAN with 1/ε∞ of exact exchange (DD-r²SCAN), the middle-range hybrid HISS and plain r²SCAN. Each has its own band edges and its own curves, along the line between the two charges' minima. A small v is a vacancy. These missed their lab check: half of 16 in HSE06 were 0.12 to 2.3 eV where the measured activation energy is under 0.09, so a high one doesn't show that the real capture is slow."], "members": [{"member": "Cu_Ga", "note": "HSE06's, DD-r²SCAN's, HISS's and r²SCAN's rest on an extended curve."}, {"member": "Cu_Ga–v_As", "note": "0 is never the stable charge. Its own record has further notes. HSE06's, DD-r²SCAN's, HISS's and r²SCAN's rest on an extended curve."}, {"member": "Cu_Ga–H_i", "note": "HSE06's, DD-r²SCAN's, HISS's and r²SCAN's rest on an extended curve."}, {"member": "Cu_Ga–Li_i", "note": "Its own record has further notes. HSE06's, DD-r²SCAN's, HISS's and r²SCAN's rest on an extended curve."}, {"member": "Be_Ga–Cu_Ga", "note": "Its own record has further notes. HSE06's and DD-r²SCAN's rest on an extended curve."}, {"member": "B_Ga–Cu_Ga", "note": "Its own record has further notes. HSE06's and HISS's rest on an extended curve."}, {"member": "C_As–Cu_Ga", "note": "Its own record has further notes. HSE06's and DD-r²SCAN's rest on an extended curve.", "HSE06": 0.01, "DD-r²SCAN": 0.0}, {"member": "Cu_Ga–N_As", "note": "Its own record has further notes. HSE06's, DD-r²SCAN's, HISS's and r²SCAN's rest on an extended curve."}, {"member": "Cu_Ga–O_As", "note": "HSE06's, DD-r²SCAN's, HISS's and r²SCAN's rest on an extended curve."}, {"member": "Cu_Ga–Si_Ga", "note": "HSE06's, DD-r²SCAN's, HISS's and r²SCAN's rest on an extended curve."}, {"member": "Cu_Ga–S_As", "note": "HSE06's, DD-r²SCAN's, HISS's and r²SCAN's rest on an extended curve."}, {"member": "Cu_Ga–Zn_Ga", "note": "Its own record has further notes. HSE06's, DD-r²SCAN's, HISS's and r²SCAN's rest on an extended curve."}, {"member": "Cu_Ga–Ga_As", "note": "Its own record has further notes. HSE06's is 0.4 to 0.8, by where the extension begins."}, {"member": "As_Ga–Cu_Ga", "note": "HSE06's, DD-r²SCAN's, HISS's and r²SCAN's rest on an extended curve."}, {"member": "Cu_Ga–Se_As", "note": "HSE06's, DD-r²SCAN's, HISS's and r²SCAN's rest on an extended curve."}, {"member": "Cu_Ga–Sn_Ga", "note": "HSE06's, DD-r²SCAN's, HISS's and r²SCAN's rest on an extended curve."}, {"member": "Cu_Ga–Te_As", "note": "HSE06's, DD-r²SCAN's, HISS's and r²SCAN's rest on an extended curve."}]}]}